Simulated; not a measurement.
{"title": "The residual resistivity of Ru (hcp) with Ar on sites of Ru, 6.2 for each 100 of all its sites", "composition, at.%": {"Ru": 93.8, "Ar": 6.2}, "the perfect crystal": "Ru (hcp), P6_3/mmc (194)", "series": ["The residual resistivity of Ru (hcp) with Ar on sites of Ru", "The residual resistivity of Ru (hcp) with defects, about 6 for each 100 of all the crystal's sites", "The residual resistivity of metals with Ar on sites of the host, about 6 for each 100 of all the crystal's sites"], "method": "The Kubo–Greenwood formula, summed by our own script on the levels and velocities of plane-wave PAW DFT in VASP 6.6.1, in r²SCAN, PBEsol and LDA, all on structures that PBEsol relaxed at 400 eV on 2×2×2 k-points. Each method has one self-consistent run on each cell, on 8 other inequivalent k-points, at 400 eV, with a Gaussian smearing of 0.1 eV and the PBE PAW datasets Ar and Ru. The runs have no spin, and no moments were tried. A periodic cell conducts perfectly by itself, so each one's conductivity, as a mean over directions, was summed with an added scattering rate η of 0.1 to 0.5 eV (a Lorentzian's half width), and fitted to 1/(ρ + aη) + cη. The result is the cells' mean ρ, and the extrapolation is our own. The atoms are at rest, so it leaves out phonons, as well as grain boundaries, surfaces, spin–orbit coupling and localisation beyond the cell.", "structures found by": "Three supercells of different shapes each had 192 Ru sites. In each, 12 random Ru atoms were replaced by Ar. Each cell was shaken and relaxed on the learned potential PET-MAD, and PBEsol then relaxed its atoms and its cell. The disorder is frozen in, and wasn't annealed. We didn't calculate whether the crystal would hold so much, or would hold it in this form, so a real film may instead have other defects, clusters or a second phase.", "our tests": "We compared about 680 of our results with about 3 defects for each 100 sites, in PBEsol, with the dilute limit by another method and program, which they needn't match exactly. In hosts with ample carriers, about 530 defects with no spin gave a median of 0.99 times that limit, with four fifths between 0.78 and 1.22 times, and all between 0.3 and 2.5. Another 70 weak scatterers, whose limit is under 5 µΩ·cm, gave 0.8 to 2.3 times, and 34 that were run with spin 0.2 to 1.9. In semimetals and other hosts with few carriers, 46 gave 0.1 to 3.3 times. That leaves out the cases that we call unresolved and ten whose guests lay in another place, and no larger amount was compared. The functionals share these errors, so their spread is no bound on them.", "lab check": "This method narrowly passed its lab check on crystals. r²SCAN (or PBEsol, for three with moments) was off by a factor of 1.32 on average, where our limit for passing is 1.35, against the measured residual resistivities of 21 crystals with 2 to 26% of vacancies or solutes. It gave 0.6 to 1.3 times the measured value, but 3.5 times for one nitride whose perfect crystal is unstable. It put in the right order all ten pairs that differ only in amount, and whose measured values differ by over 20%. None had interstitials or exchanged atoms, and none was of NiAl, TiN, Ru, Mo, Rh or Ir.", "results": {"r²SCAN": {"the residual resistivity, in µΩ·cm": 55.9, "the same from each cell alone, µΩ·cm": [55.9, 55.6, 56.1], "the same from η of 0.2 to 0.6 eV, µΩ·cm": 56.5, "the same for the perfect crystal, which should give zero, µΩ·cm": 0.3, "states at the Fermi level, per eV and atom": 0.86, "the perfect crystal's states there": 0.83}, "PBEsol": {"the residual resistivity, in µΩ·cm": 55.4, "the same from each cell alone, µΩ·cm": [55.5, 54.8, 55.9], "the same from η of 0.2 to 0.6 eV, µΩ·cm": 56.1, "the same for the perfect crystal, which should give zero, µΩ·cm": 0.3, "states at the Fermi level, per eV and atom": 0.9, "the perfect crystal's states there": 0.85}, "LDA": {"the residual resistivity, in µΩ·cm": 54.9, "the same from each cell alone, µΩ·cm": [55.0, 54.3, 55.4], "the same from η of 0.2 to 0.6 eV, µΩ·cm": 55.6, "the same for the perfect crystal, which should give zero, µΩ·cm": 0.3, "states at the Fermi level, per eV and atom": 0.9, "the perfect crystal's states there": 0.86}}, "the methods' range, as % of their mean": 2, "the resistivity over the number of defects for each 100 of all the sites, µΩ·cm": {"r²SCAN": 8.9, "PBEsol": 8.9, "LDA": 8.8}, "each element's rough share of the states at the Fermi level within the atoms' spheres, in r²SCAN, %": {"Ru": 98, "Ar": 2}, "the relaxed cells, in PBEsol": {"density, g/cm³": 11.8, "the perfect crystal's density, g/cm³": 12.7, "swelling over the perfect crystal with as many sites, % by volume (unsure by 0.5 points or more)": 3.2, "the largest principal strain of any cell against the perfect crystal, at equal volumes, % (unsure by up to 2 points)": 0.7, "rms move of the atoms from their sites, Å": 0.13, "shortest and typical distance from an atom of the first element to the nearest of the second, Å": {"Ar–Ar": [2.57, 2.93], "Ar–Ru": [2.43, 2.55], "Ru–Ru": [2.36, 2.57]}}, "the first cell": {"vectors, Å": [[5.43, -9.384, -8.616], [10.842, 0.005, 8.599], [-5.413, -9.343, 8.583]], "atoms, Å": [["Ar", 0.03, -12.76, 5.51], ["Ar", 5.42, -12.51, 0.8], ["Ar", 5.39, -10.69, -1.08], ["Ar", 4.1, -10.06, 9.59], ["Ar", 5.53, -5.84, -1.33], ["Ar", 9.64, -10.02, 1.06], ["Ar", 9.32, -8.64, -1.09], ["Ar", 2.49, -15.73, -1.1], ["Ar", 6.66, -3.79, 3.25], ["Ar", 1.07, -8.27, -1.08], ["Ar", 10.74, -5.95, 7.47], ["Ar", -1.35, -3.76, 3.23], ["Ru", 1.35, -14.81, 1.1], ["Ru", 2.76, -15.61, 3.14], ["Ru", 0.02, -12.49, 1.09], ["Ru", 1.4, -13.25, 3.13], ["Ru", 1.55, -13.17, 7.66], ["Ru", -1.36, -10.11, 5.34], ["Ru", 0.02, -10.86, 7.58], ["Ru", -2.67, -7.87, 5.28], ["Ru", -1.29, -8.64, 7.52], ["Ru", 2.76, -17.21, 1.12], ["Ru", 4.11, -17.96, 3.2], ["Ru", 4.11, -14.85, 5.36], ["Ru", 5.47, -15.53, 7.47], ["Ru", 2.64, -12.49, 1.04], ["Ru", 4.09, -13.28, 3.25], ["Ru", 2.82, -12.49, 5.33], ["Ru", 4.12, -13.22, 7.54], ["Ru", 1.37, -10.16, 1.14], ["Ru", 2.71, -10.95, 3.23], ["Ru", 1.38, -10.11, 5.35], ["Ru", 2.68, -10.95, 7.39], ["Ru", 1.28, -10.15, 9.71], ["Ru", 2.78, -10.83, 11.84], ["Ru", -0.04, -7.84, 1.23], ["Ru", 1.36, -8.59, 3.23], ["Ru", 0.0, -7.82, 5.4], ["Ru", 1.4, -8.6, 7.52], ["Ru", 0.02, -7.78, 9.64], ["Ru", 1.4, -8.56, 11.8], ["Ru", -1.31, -5.53, 5.38], ["Ru", 0.07, -6.23, 7.52], ["Ru", 4.09, -14.9, 1.08], ["Ru", 5.45, -15.58, 3.17], ["Ru", 2.67, -12.48, -3.16], ["Ru", 4.03, -13.34, -1.22], ["Ru", 6.81, -14.84, 5.34], ["Ru", 8.17, -15.61, 7.48], ["Ru", 6.82, -13.29, 3.28], ["Ru", 5.43, -12.51, 5.33], ["Ru", 6.8, -13.29, 7.48], ["Ru", 5.51, -12.54, 9.65], ["Ru", 6.79, -13.25, 11.79], ["Ru", 3.99, -10.16, -3.37], ["Ru", 3.97, -10.02, 1.18], ["Ru", 5.42, -10.91, 3.28], ["Ru", 4.08, -10.15, 5.37], ["Ru", 5.48, -10.96, 7.42], ["Ru", 5.46, -10.95, 11.89], ["Ru", 2.75, -7.81, -3.38], ["Ru", 4.05, -8.46, -1.09], ["Ru", 2.76, -7.77, 1.19], ["Ru", 4.08, -8.56, 3.29], ["Ru", 2.7, -7.82, 5.37], ["Ru", 4.08, -8.55, 7.45], ["Ru", 2.68, -7.71, 9.67], ["Ru", 4.07, -8.54, 11.91], ["Ru", 8.15, -17.17, 5.34], ["Ru", 9.48, -17.94, 7.47], ["Ru", 1.37, -5.45, 1.18], ["Ru", 2.72, -6.24, 3.27], ["Ru", 1.36, -5.48, 5.35], ["Ru", 2.71, -6.25, 7.49], ["Ru", 6.89, -14.91, 1.06], ["Ru", 8.16, -15.61, 3.23], ["Ru", 0.04, -3.12, 0.99], ["Ru", 1.43, -3.9, 3.25], ["Ru", 5.51, -12.52, -3.22], ["Ru", 6.9, -13.36, -1.2], ["Ru", 9.5, -14.82, 9.63], ["Ru", 0.01, -15.61, 3.16], ["Ru", 8.14, -12.5, 5.37], ["Ru", 9.51, -13.26, 7.48], ["Ru", 8.15, -12.48, 9.65], ["Ru", -1.37, -13.27, 3.11], ["Ru", 6.81, -10.07, 1.15], ["Ru", 8.08, -10.97, 3.29], ["Ru", 6.79, -10.15, 5.38], ["Ru", 8.15, -10.93, 7.5], ["Ru", 6.88, -10.17, 9.69], ["Ru", 8.18, -10.94, 11.83], ["Ru", 6.8, -10.14, 13.94], ["Ru", -2.7, -10.94, 7.48], ["Ru", 5.42, -7.9, -3.36], ["Ru", 6.7, -8.47, -1.07], ["Ru", 5.39, -7.83, 1.12], ["Ru", 6.79, -8.59, 3.28], ["Ru", 5.43, -7.8, 5.38], ["Ru", 6.77, -8.6, 7.54], ["Ru", 5.47, -7.73, 9.69], ["Ru", 6.78, -8.58, 11.79], ["Ru", 5.46, -7.77, 13.98], ["Ru", -4.08, -8.66, 7.49], ["Ru", 3.96, -5.6, -3.39], ["Ru", 4.05, -5.45, 1.19], ["Ru", 5.4, -6.31, 3.22], ["Ru", 4.1, -5.47, 5.38], ["Ru", 5.44, -6.25, 7.52], ["Ru", 4.07, -5.48, 9.66], ["Ru", 5.42, -6.24, 11.83], ["Ru", 9.51, -14.82, 5.33], ["Ru", 10.74, -15.59, 7.49], ["Ru", -2.78, -12.48, 5.33], ["Ru", 3.92, -3.86, -0.94], ["Ru", 2.69, -3.11, 1.12], ["Ru", 3.95, -3.9, 3.25], ["Ru", 2.72, -3.11, 5.37], ["Ru", 4.08, -3.9, 7.53], ["Ru", 8.18, -12.53, 1.08], ["Ru", 9.51, -13.25, 3.2], ["Ru", 1.35, -0.78, 1.07], ["Ru", 2.71, -1.55, 3.2], ["Ru", 6.88, -10.13, -3.33], ["Ru", 8.15, -11.06, -1.13], ["Ru", 0.04, -17.16, 1.01], ["Ru", 6.77, -8.63, -5.45], ["Ru", 10.84, -12.49, 5.36], ["Ru", 1.31, -13.19, -1.1], ["Ru", 10.86, -10.97, 3.29], ["Ru", 9.49, -10.16, 5.34], ["Ru", 10.84, -10.99, 7.52], ["Ru", 9.48, -10.17, 9.64], ["Ru", 0.02, -10.93, 3.18], ["Ru", 8.1, -7.79, -3.39], ["Ru", 8.01, -7.7, 1.17], ["Ru", 9.45, -8.55, 3.27], ["Ru", 8.14, -7.8, 5.38], ["Ru", 9.34, -8.66, 7.51], ["Ru", 8.14, -7.83, 9.67], ["Ru", -1.36, -8.6, 3.22], ["Ru", 1.5, -14.92, 5.18], ["Ru", 8.19, -6.22, -1.09], ["Ru", 6.87, -5.47, 1.12], ["Ru", 8.16, -6.27, 3.25], ["Ru", 6.79, -5.5, 5.46], ["Ru", 8.03, -6.28, 7.56], ["Ru", 6.76, -5.45, 9.69], ["Ru", 8.1, -6.31, 11.83], ["Ru", 12.2, -14.8, 5.25], ["Ru", 5.41, -3.11, 1.0], ["Ru", 5.41, -3.13, 5.4], ["Ru", 6.78, -3.9, 7.49], ["Ru", 10.86, -12.59, 1.04], ["Ru", 12.12, -13.27, 3.19], ["Ru", -1.33, -10.13, 9.67], ["Ru", 5.37, -1.48, 3.22], ["Ru", 9.53, -10.19, -3.31], ["Ru", 10.9, -11.05, -1.16], ["Ru", 12.21, -10.17, 5.29], ["Ru", 2.67, -10.92, -1.07], ["Ru", 10.94, -7.7, 1.09], ["Ru", 12.2, -8.65, 3.18], ["Ru", 10.82, -7.84, 5.21], ["Ru", 9.5, -5.49, 1.08], ["Ru", 10.85, -6.24, 3.22], ["Ru", 9.43, -5.45, 5.27], ["Ru", 9.43, -5.51, 9.7], ["Ru", 0.03, -6.31, 3.25], ["Ru", 2.8, -12.5, 9.69], ["Ru", 9.6, -3.89, 3.21], ["Ru", 8.17, -3.11, 5.43], ["Ru", 9.42, -3.81, 7.55], ["Ru", 8.06, -3.09, 9.61], ["Ru", 6.79, -0.78, 5.36], ["Ru", 8.15, -1.58, 7.49], ["Ru", 12.31, -10.15, 0.98], ["Ru", 13.49, -10.87, 3.17], ["Ru", 5.49, -17.15, 5.26], ["Ru", 12.27, -8.58, -1.12], ["Ru", 13.57, -7.82, 1.04], ["Ru", 4.07, -8.6, -5.47], ["Ru", 6.79, -14.81, 9.64], ["Ru", 13.54, -6.26, 3.15], ["Ru", 12.26, -5.48, 5.27], ["Ru", 2.8, -6.22, -1.02], ["Ru", 10.87, -3.17, 5.39], ["Ru", 1.4, -3.82, -1.06], ["Ru", 4.1, -10.12, 13.96], ["Ru", 10.88, -1.52, 7.52], ["Ru", 14.91, -10.19, 1.05], ["Ru", 5.49, -10.87, -5.38]]}, "run_times": ["relaxations with the learned potential PET-MAD, and not DFT, 4 runs (192 atoms): 36 to 82 s each on 4 vCPUs (AMD EPYC, Intel Xeon).", "PBEsol relaxation, in VASP, 6 runs (192 atoms): 972 to 8,093 s each on 32 vCPUs (AMD EPYC).", "r²SCAN single point with optical matrix elements, in VASP, 6 runs (192 atoms): 1,785 to 4,432 s each on 32 vCPUs (AMD EPYC, Intel Xeon).", "PBEsol single point with optical matrix elements, in VASP, 6 runs (192 atoms): 1,512 to 4,476 s each on 32 vCPUs (AMD EPYC).", "LDA single point with optical matrix elements, in VASP, 6 runs (192 atoms): 1,938 to 3,713 s each on 32 vCPUs (AMD EPYC)."]}